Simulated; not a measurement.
{"formula": "Mn2TiAl", "space_group": "P4/mmm", "property": "orbital make-up of the electronic states", "method": {"name": "r²SCAN, with Löwdin's projections of the states", "program": "our DFT code", "known_error": "In our tests on 61 crystals, our DFT code and VASP agreed within 0.05 eV on a centre and 1 point on a share nine times in ten, but another choice of orbitals often changes a share by 10 to 60% of itself, and typically moves a centre by 0.1 eV, or by 0.3 for an early metal's d and 0.7 for a metal's p."}, "notes": ["Our DFT code projects the states on free atoms' orbitals, made orthogonal by Löwdin's method, and our own script averages over energy, so counts and shares are approximate.", "A shell's centre is the mean energy of the middle 80% of its filled states, over all its element's atoms, and its marks are the means around their 10% and 90% points. Its count includes its share of the bonds, so a formally empty shell has one too.", "Energies are from the Fermi level, and states are counted down to −12 eV, or −17 for Ti 3d and Al 3p. A shell may have gaps between its marks, so its centre is a mean and needn't be a level. Weight in a distant band can pull a mark far out, and the centre too.", "Densities of states are of both spins, and are converged to about 5%, except beside narrow peaks and in dips. Those at the Fermi level are averaged over about 0.1 eV, so beside a steep edge they take in its tail.", "The rest of the states lies in shells that aren't named, such as most elements' outer s, or in no orbital, as between the atoms. Most metals' empty p shells aren't projected on, so their neighbours' counts and shares take in part of that weight.", "The remaining notes are on the crystal's structure and ground state.", "r²SCAN can give a metal moments that are too large, or that the real one lacks, and can choose the wrong order.", "r²SCAN's large moments on Mn made several metals' volumes over 5% too large in our tests."], "caution": "The crystal's structure or ground state is in some doubt; see the notes after the results.", "values": {"filled_shells": {"Mn 3d": {"electrons_per_atom": 5.7, "centre_eV": -2.67, "lower_mark_eV": -4.0, "upper_mark_eV": -0.9}, "Ti 3d": {"electrons_per_atom": 3.0, "centre_eV": -1.6, "lower_mark_eV": -3.6, "upper_mark_eV": -0.4}, "Al 3p": {"electrons_per_atom": 2.6, "centre_eV": -3.39, "lower_mark_eV": -6.6, "upper_mark_eV": -0.8}}, "states_at_the_fermi_level_per_eV_per_atom": 0.39, "mean_states_per_eV_per_atom_in_ranges_from_the_fermi_level": {"−1.5 to 0 eV": 0.76, "−0.3 to 0 eV": 0.57, "0 to 0.3 eV": 0.42, "0 to 1.5 eV": 0.75}, "shares_at_the_fermi_level_percent": {"Mn 3d": 48, "Ti 3d": 31, "Al 3p": 13, "the rest": 8}, "states_at_the_fermi_level_per_eV_per_atom_of_its_element": {"Mn 3d": 0.38, "Ti 3d": 0.49, "Al 3p": 0.2}}, "structure": {"cell": {"a": 3.192, "c": 5.785}, "sites": [["Mn", "2g", 0, 0, 0.2486], ["Ti", "1c", 0.5, 0.5, 0], ["Al", "1d", 0.5, 0.5, 0.5]], "relaxed_in": "r²SCAN", "starting_structure": "a calculated one from the Open Quantum Materials Database"}, "ground_state": {"method": "r²SCAN", "program": "our DFT code", "energy_above_hull_meV_per_atom": 17, "magnetic_order": "antiferromagnetic"}, "notes_on_the_results": {"notes": ["Within 1.5 eV of the Fermi level the density of states, per eV and atom and averaged over about 0.1 eV, is highest (1.08) at +1.40 eV. Within 1.5 eV of the Fermi level it is lowest (0.37) at +0.05 eV.", "The remaining notes are on the crystal's structure and ground state.", "The crystal lies 17 meV per atom above another structure of this formula, one from the Materials Project in space group Fm-3m.", "Against the structure on which the magnetic orders were first compared, the lowest one's relaxation strains the crystal by up to 3.1%."]}, "run_times": {"this_property": ["Our DFT code, r²SCAN single point with density of states (8 atoms, 363 k-points, 2,646-point k-mesh for the density of states, spin-polarised): 19 s on 16 vCPUs (Intel Xeon)."]}}